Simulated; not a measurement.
{"subject": "A step of wet etching: the Zn–Se bond of Zn(OH)(H₂O)₂–SeH, attacked in water by H₃PO₄, with 3 further water molecules", "context": "The cluster is a free molecule that stands for one site of ZnSe, with no lattice to hold it. A metal starts with at most four neighbours here, fewer than it has in many solids, and so may react far more easily than its film. Its levels include its uptake of water, which is taken to be fast, so they aren't like for like with a nonmetal's. It can take up only the case's own few waters, which it shares with any second metal, so it may still have too few. The etchant is met in hot phosphoric acid. Clusters and etchants are crossed systematically, so this needn't be a workable etch, and one step's rate isn't a film's etch rate.", "cluster_smiles": "[OH][Zn:1](<-[OH2])(<-[OH2])[SeH:2]", "etchant_smiles": "[OH:3]P(O)(O)=O", "numbered_atoms": "1 is the centre, 2 leaves it, and 3 or an atom like it attacks. Protons on N, O, S and halogens are free to move, so the names are of the starting forms.", "total_charge": 0, "method": {"search": "A learned potential (OrbMol-v2), with a correction for the solvent that we fitted to DFT, searched at random for the complexes, intermediates and saddles, with protons passing directly or by way of the other molecules. It kept only paths on which the named etchant breaks the named bond, though a water may bind the centre too, and which leave the cluster's other bonds whole. So an attack by another of the molecules, on another bond or on a capping group may be faster. Most of that search ran on a quicker network that we taught to copy the potential, which then refined the lowest. A second search tried more of the waters on each metal, and other ways of sharing them and their protons, at the minima and saddles of the likelier paths, and a third did so again at those that then seemed to decide the barrier. DFT converged those that seemed clearly lower, and ωB97M-V chose among them. B3LYP-D4 binds each of a metal's ligands about 10 kJ/mol more weakly than ωB97M-V. That, and its liking for H₃O⁺, were then allowed for in choosing those forms, the paths and the side wells. All structures are closed shells, so no path by way of radicals, or of the solid's own electrons and holes, was searched.", "structures_and_vibrations": "B3LYP-D4 in PySCF, in a C-PCM continuum of water with SMD's radii (but at least 2 Å for metals), then converged the lowest candidates, followed each saddle downhill to both its ends by relaxations in short steps, and gave the vibrations, by differences of its forces. Its basis is def2-SVP on H to F, and def2-TZVP on heavier atoms without the main groups' f functions, with diffuse functions on N, chalcogens and halogens. Every structure, vibration and energy here is from DFT or beyond. ", "energies": "Final energies are single points by PySCF, in the def2-TZVPD basis with density fitting, in SMD's continuum of water at 25 °C, with SMD18's radii for Br and I and at least 2 Å for each metal. Elements past Kr have def2's scalar-relativistic core potentials, and there is no other relativity, no spin–orbit coupling and no counterpoise correction. The second continuum is C-PCM, with 1.2 times the van der Waals radii (1.32 Å for H, and at least 2.4 Å for metals) and no surface tensions. The values in a vacuum are on the same structures. There most ions with two or more negative charges don't bind their last electrons, which only the basis holds in. CCSD(T) is a composite estimate of its basis limit in a vacuum, with ωB97M-V's solvation energy added: Hartree–Fock in quadruple zeta, MP2's correlation extrapolated from triple and quadruple zeta (both by PySCF), and Psi4's DLPNO-CCSD(T) less its local MP2 in triple zeta, with its normal cut-offs, but for a tight one on pairs and looser ones on triples. The bases are jun-cc-pV(n+d)Z for H, B to F and Al to Cl, cc-pwCVnZ for the d block, and aug-cc-pwCVnZ less its highest diffuse shell for the heavier p block, with core potentials from Cu on. The d block's outer cores and the heavier p block's d shells are correlated, and other cores are frozen. On 14 small reactions of ours, the local approximation was 0.014 eV (0.6% of their mean size) from canonical CCSD(T) on average, and at most 0.04 eV (3%), and bound every complex a little too weakly.", "charges_and_bond_orders": "Charges, Wiberg's bond orders (both in intrinsic atomic orbitals) and frontier levels are ωB97M-V's in SMD. Atoms are numbered by their lines in that point's own structure, and angles are in degrees.", "free_energies": "A free energy adds to each method's energy the zero-point and thermal terms of a rigid rotor and harmonic oscillator, with Grimme's free-rotor entropy for soft modes, at 1 mol/L. Each state is the lowest arrangement that was found for it, with no symmetry number or entropy of conformers, so values are for one bond. Changes of conformer and of hydrogen bonds, the moves of protons away from an intermediate's centre or within the reactants' and products' complexes, and a metal's uptake of water are all taken to be fast.", "barriers_and_rates": "The barrier is the largest rise in free energy along the path, from the separate reactants, their complex, or any intermediate that is reached before that rise's top. B3LYP-D4, with estimated thermal terms, judges which minima off the path are so reached. But where such a minimum seemed deep enough to raise the barrier, and its way in lay within about 30 kJ/mol of that top, ωB97M-V at 25 °C settles it for all methods. Every method's barrier is along the path that is lowest by ωB97M-V, which needn't be its own lowest. Rates are Eyring's, with no tunnelling or recrossing. The continuum is that of pure water at 25 °C at every temperature, which is a rough stand-in for a hot or concentrated bath, and its own entropy is counted in the energy. Bringing molecules together costs a gas's entropy here, so a barrier from the separate reactants probably grows too fast with temperature, by roughly 15 kJ/mol in 100 K, and these rates give no reliable activation energy."}, "known_errors": "These calculations missed their check against measurements, in every method. On 31 measured rates of molecules in water, ωB97M-V's barriers are 13 kJ/mol (17%) off on average, which is over a hundredfold in rate. It orders 49 of 53 clearly different pairs of molecules' rates rightly, but its differences are about as far off as the measured ones are large. Against 19 etch rates of Si, Ge and their compounds, each taken as one site's barrier, it's 27 kJ/mol (30%) off, and orders only 16 of 21 clear pairs rightly, so it doesn't predict selectivities. Its 22 activation energies are 30 kJ/mol (51%) too low on average. No molecule tested an oxidation, fluoride's attack on Si, or any bond of Si or Ge but Si–O, and nothing tested HfO₂, ZrO₂, a low-k film or any III–V compound but AlN. For metals, ωB97M-V's barriers are 15 kJ/mol (29%) too low on average for eight exchanges on dissolved Al and Ga. Against nine etch rates of metals' oxides they are 44 (54%) too low, and order only 8 of 14 clear pairs rightly. In our own tests, three new searches in place of the one, with an earlier and less thorough way of following them up, moved 102 barriers by 4 kJ/mol (6%) on average, 13 of them by over 10, and by at most 26. Converging and vibrating the structures again in a triple-zeta basis on every atom moved 21 smaller cases' barriers by 1.2 kJ/mol (1.4%) on average, and by at most 4. The forces leave out the grid's response. Adding it, on a finer grid, moved 34 structures' free energies by 0.3 kJ/mol on average (0.4% of a typical barrier), and by at most 3.", "separate_reactants": {"about": "The zero of every level is the cluster alone at 1 mol/L, and the etchant together with its waters at 1 mol/L, each in the continuum. Its metal has taken up no more water there, so the other levels include any that it then binds.", "cluster": {"centre": "Zn2", "centre's_charge": 1.45, "centre's_neighbours": [{"atoms": "Zn2–Se5", "group": "SeH, which leaves", "length_ang": 2.398, "bond_order": 0.39, "charge": -0.79}, {"atoms": "Zn2–O1", "group": "OH", "length_ang": 1.905, "bond_order": 0.23, "charge": -1.22, "hydrogen_bonds_accepted": 0, "angle_from_the_leaving_atom": 133}, {"atoms": "Zn2–O3", "group": "OH₂", "length_ang": 2.131, "bond_order": 0.09, "charge": -0.81, "hydrogen_bonds_accepted": 0, "angle_from_the_leaving_atom": 108}, {"atoms": "Zn2–O4", "group": "OH₂", "length_ang": 2.133, "bond_order": 0.09, "charge": -0.81, "hydrogen_bonds_accepted": 0, "angle_from_the_leaving_atom": 113}], "highest_filled_eV": -8.636, "lowest_empty_eV": 0.662, "imaginary_modes_counted_as_real_per_cm": ["38i"]}, "etchant_with_its_waters": {"molecules": "H₃PO₄ + 3 H₂O", "highest_filled_eV": -11.023, "imaginary_modes_counted_as_real_per_cm": ["14i"]}}, "mechanism": "binding first: the metal takes a new group, beside its waters or in place of one, and the bond breaks afterwards", "lowest_path_found": [{"point": "the reactants' complex", "molecules": "SeZnH₇O₃⁺ + H₂PO₄⁻ + 3 H₂O", "free_energy_at_25_C_kJ_per_mol": {"ωB97M-V": -40.5, "PBE0-D3(BJ)": -49.4, "r²SCAN-D4": -49.8, "LC-ωPBE-D3(BJ)": -39.3, "ωB97M-V in C-PCM": -50.5}, "energy_without_thermal_terms_by_ωB97M-V_kJ_per_mol": -128.7, "centre": "Zn2", "centre's_charge": 1.46, "centre's_neighbours": [{"atoms": "Zn2–Se5", "group": "SeH, which leaves", "length_ang": 2.388, "bond_order": 0.41, "charge": -0.79}, {"atoms": "Zn2–O1", "group": "OH₂", "length_ang": 2.039, "bond_order": 0.13, "charge": -0.86, "hydrogen_bonds_accepted": 0, "angle_from_the_leaving_atom": 115}, {"atoms": "Zn2–O3", "group": "OH₂", "length_ang": 2.05, "bond_order": 0.12, "charge": -0.84, "hydrogen_bonds_accepted": 0, "angle_from_the_leaving_atom": 118}, {"atoms": "Zn2–O4", "group": "OH₂", "length_ang": 2.041, "bond_order": 0.13, "charge": -0.85, "hydrogen_bonds_accepted": 0, "angle_from_the_leaving_atom": 119}]}, {"point": "saddle 1", "what": "Between the two ends of its descents, Zn2–O8 forms.", "unstable_mode_per_cm": "77i", "that_mode_mostly_changes": ["Zn2–O8"], "free_energy_at_25_C_kJ_per_mol": {"ωB97M-V": -23.8, "PBE0-D3(BJ)": -27.7, "r²SCAN-D4": -29.1, "LC-ωPBE-D3(BJ)": -19.8, "ωB97M-V in C-PCM": -40.5}, "energy_without_thermal_terms_by_ωB97M-V_kJ_per_mol": -109.1, "centre": "Zn2", "centre's_charge": 1.46, "centre's_neighbours": [{"atoms": "Zn2–Se5", "group": "SeH, which leaves", "length_ang": 2.39, "bond_order": 0.41, "charge": -0.78}, {"atoms": "Zn2–O1", "group": "OH₂", "length_ang": 2.06, "bond_order": 0.12, "charge": -0.84, "hydrogen_bonds_accepted": 0, "angle_from_the_leaving_atom": 126}, {"atoms": "Zn2–O3", "group": "OH₂", "length_ang": 2.13, "bond_order": 0.1, "charge": -0.83, "hydrogen_bonds_accepted": 0, "angle_from_the_leaving_atom": 109}, {"atoms": "Zn2–O4", "group": "OH₂", "length_ang": 2.056, "bond_order": 0.13, "charge": -0.85, "hydrogen_bonds_accepted": 0, "angle_from_the_leaving_atom": 123}, {"atoms": "Zn2–O8", "group": "O(P)", "length_ang": 2.586, "bond_order": 0.03, "charge": -1.1, "hydrogen_bonds_accepted": 1, "angle_from_the_leaving_atom": 88}]}, {"point": "intermediate 1", "what": "an intermediate with the bond whole, and a new group other than water on the metal", "molecules": "SeZnH₇PO₆ + 4 H₂O", "free_energy_at_25_C_kJ_per_mol": {"ωB97M-V": -53.5, "PBE0-D3(BJ)": -64.7, "r²SCAN-D4": -61.6, "LC-ωPBE-D3(BJ)": -55.9, "ωB97M-V in C-PCM": -63.6}, "energy_without_thermal_terms_by_ωB97M-V_kJ_per_mol": -133.7, "centre": "Zn2", "centre's_charge": 1.47, "centre's_neighbours": [{"atoms": "Zn2–Se5", "group": "SeH, which leaves", "length_ang": 2.401, "bond_order": 0.38, "charge": -0.74}, {"atoms": "Zn2–O1", "group": "OH₂", "length_ang": 2.042, "bond_order": 0.13, "charge": -0.85, "hydrogen_bonds_accepted": 0, "angle_from_the_leaving_atom": 120}, {"atoms": "Zn2–O4", "group": "OH₂", "length_ang": 2.067, "bond_order": 0.11, "charge": -0.84, "hydrogen_bonds_accepted": 0, "angle_from_the_leaving_atom": 111}, {"atoms": "Zn2–O10", "group": "O(P)", "length_ang": 1.964, "bond_order": 0.15, "charge": -1.16, "hydrogen_bonds_accepted": 0, "angle_from_the_leaving_atom": 115}]}, {"point": "saddle 2", "what": "Between the two ends of its descents, Zn2–Se5 breaks.", "unstable_mode_per_cm": "45i", "that_mode_mostly_changes": ["Zn2–Se5"], "free_energy_at_25_C_kJ_per_mol": {"ωB97M-V": -6.4, "PBE0-D3(BJ)": -6.9, "r²SCAN-D4": -12.7, "LC-ωPBE-D3(BJ)": -0.9, "ωB97M-V in C-PCM": -16.9}, "energy_without_thermal_terms_by_ωB97M-V_kJ_per_mol": -82.1, "centre": "Zn2", "centre's_charge": 1.56, "centre's_neighbours": [{"atoms": "Zn2–Se5", "group": "SeH, which leaves", "length_ang": 3.44, "bond_order": 0.04, "charge": -0.8}, {"atoms": "Zn2–O1", "group": "OH₂", "length_ang": 2.107, "bond_order": 0.12, "charge": -0.82, "hydrogen_bonds_accepted": 0, "angle_from_the_leaving_atom": 85}, {"atoms": "Zn2–O3", "group": "OH₂", "length_ang": 2.105, "bond_order": 0.12, "charge": -0.81, "hydrogen_bonds_accepted": 0, "angle_from_the_leaving_atom": 66}, {"atoms": "Zn2–O8", "group": "O(P)", "length_ang": 1.986, "bond_order": 0.17, "charge": -1.14, "hydrogen_bonds_accepted": 0, "angle_from_the_leaving_atom": 86}, {"atoms": "Zn2–O11", "group": "OH₂", "length_ang": 2.058, "bond_order": 0.13, "charge": -0.84, "hydrogen_bonds_accepted": 0, "angle_from_the_leaving_atom": 167}, {"atoms": "Zn2–O12", "group": "OH₂", "length_ang": 2.15, "bond_order": 0.1, "charge": -0.8, "hydrogen_bonds_accepted": 0, "angle_from_the_leaving_atom": 88}]}, {"point": "the products' complex", "molecules": "ZnH₁₂PO₉⁺ + SeH⁻ + H₂O", "free_energy_at_25_C_kJ_per_mol": {"ωB97M-V": -25.3, "PBE0-D3(BJ)": -18.3, "r²SCAN-D4": -30.1, "LC-ωPBE-D3(BJ)": -15.7, "ωB97M-V in C-PCM": -31.0}, "energy_without_thermal_terms_by_ωB97M-V_kJ_per_mol": -101.6, "centre": "Zn2", "centre's_charge": 1.56, "centre's_neighbours": [{"atoms": "Zn2–Se5", "group": "SeH, which leaves", "length_ang": 4.254, "bond_order": 0, "charge": -0.79}, {"atoms": "Zn2–O1", "group": "OH₂", "length_ang": 2.124, "bond_order": 0.12, "charge": -0.83, "hydrogen_bonds_accepted": 0}, {"atoms": "Zn2–O3", "group": "OH₂", "length_ang": 2.158, "bond_order": 0.1, "charge": -0.8, "hydrogen_bonds_accepted": 0}, {"atoms": "Zn2–O8", "group": "O(P)", "length_ang": 2.065, "bond_order": 0.13, "charge": -1.13, "hydrogen_bonds_accepted": 0}, {"atoms": "Zn2–O11", "group": "OH₂", "length_ang": 2.156, "bond_order": 0.1, "charge": -0.8, "hydrogen_bonds_accepted": 0}, {"atoms": "Zn2–O12", "group": "OH₂", "length_ang": 2.15, "bond_order": 0.11, "charge": -0.82, "hydrogen_bonds_accepted": 0}, {"atoms": "Zn2–O13", "group": "OH₂", "length_ang": 2.134, "bond_order": 0.11, "charge": -0.82, "hydrogen_bonds_accepted": 0}]}], "barrier": {"at_25_C_kJ_per_mol": {"ωB97M-V": 47.1, "PBE0-D3(BJ)": 57.8, "r²SCAN-D4": 48.9, "LC-ωPBE-D3(BJ)": 55.0, "ωB97M-V in C-PCM": 46.7}, "range_over_the_methods_kJ_per_mol": 11.1, "that_range_as_percent_of_ωB97M-V's_barrier": 24, "by_ωB97M-V_it_runs": "from intermediate 1 to saddle 2", "its_parts_by_ωB97M-V_kJ_per_mol": {"energy_in_a_vacuum": 67.6, "the_continuum": -15.9, "zero_point_energy": -4.2, "thermal_enthalpy": 0.5, "minus_T_times_entropy": -0.9}, "the_same_rise_by_the_structures'_B3LYP-D4_kJ_per_mol": 61.2}, "rates": [{"celsius": 25, "barrier_by_ωB97M-V_kJ_per_mol": 47.1, "log10_of_the_rate_per_second_with_1_mol_per_L_of_etchant": {"ωB97M-V": 4.5, "PBE0-D3(BJ)": 2.7, "r²SCAN-D4": 4.2, "LC-ωPBE-D3(BJ)": 3.2, "ωB97M-V in C-PCM": 4.6}}, {"celsius": 80, "barrier_by_ωB97M-V_kJ_per_mol": 46.8, "log10_of_the_rate_per_second_with_1_mol_per_L_of_etchant": {"ωB97M-V": 5.9, "PBE0-D3(BJ)": 4.4, "r²SCAN-D4": 5.7, "LC-ωPBE-D3(BJ)": 4.8, "ωB97M-V in C-PCM": 6.0}}, {"celsius": 160, "barrier_by_ωB97M-V_kJ_per_mol": 46.3, "log10_of_the_rate_per_second_with_1_mol_per_L_of_etchant": {"ωB97M-V": 7.4, "PBE0-D3(BJ)": 6.1, "r²SCAN-D4": 7.2, "LC-ωPBE-D3(BJ)": 6.4, "ωB97M-V in C-PCM": 7.4}}], "net_reaction": {"about": "That bond's reaction with the neutral reagent, between separate molecules in the continuum with no explicit water, each at 1 mol/L but for water, which is pure. The form of O=P(O)(O)[O][Zn]([OH])(<-[OH2])<-[OH2] that is used has O(P) and OH₂(Zn) in place of the named form's OH(P) and OH(Zn), since none was found that is clearly lower by ωB97M-V. Against eight measured equilibria, ωB97M-V's net reactions are 28 kJ/mol (109%) too favourable for the four in which HF replaces a borate's OH, and 6 (47%) off on average for the rest.", "smiles": "O=P(O)(O)O + [OH][Zn](<-[OH2])(<-[OH2])[SeH] >> O=P(O)(O)[O][Zn]([OH])(<-[OH2])<-[OH2] + [SeH2]", "free_energy_at_25_C_kJ_per_mol": {"ωB97M-V": -8.6, "PBE0-D3(BJ)": -6.0, "r²SCAN-D4": -9.5, "LC-ωPBE-D3(BJ)": -11.6, "CCSD(T)": -7.6, "ωB97M-V in C-PCM": 11.9}, "energy_without_thermal_terms_by_ωB97M-V_kJ_per_mol": -19.7}, "starts_in_the_search": 10213, "series": ["Zn(OH)(H₂O)₂ bound to a chalcogen, in which what changes is the group that leaves", "Zn(OH)(H₂O)₂–SeH with each etchant"], "structures_ang": {"the separate cluster": ["O 2.259 0.227 -0.481", "Zn 0.354 0.201 -0.507", "O -0.163 -1.803 -0.001", "O -0.027 0.871 1.482", "Se -1.268 1.005 -2.080", "H 2.617 0.346 -1.372", "H 0.224 -2.115 0.835", "H -1.119 -1.958 0.085", "H 0.487 1.660 1.720", "H -0.955 1.113 1.643", "H -2.409 0.454 -1.324"], "the reactants' complex": ["O -0.508 -0.067 2.046", "Zn 1.032 -1.284 1.490", "O 2.545 0.082 1.275", "O 0.611 -1.619 -0.479", "Se 1.412 -3.156 2.922", "O -1.056 1.585 -0.004", "P -1.692 0.841 -1.152", "O -1.862 -0.648 -0.968", "O -3.103 1.544 -1.419", "O -0.913 1.133 -2.512", "O -2.679 -1.557 1.471", "O 1.581 2.097 -0.136", "O 1.614 0.294 -2.166", "H -0.675 0.613 1.336", "H 2.941 0.358 2.117", "H 2.244 0.916 0.811", "H -0.340 -1.379 -0.658", "H 1.115 -1.030 -1.093", "H 2.213 -3.882 1.918", "H -1.341 -0.609 2.038", "H 0.590 2.034 -0.079", "H -3.671 1.077 -2.056", "H -3.551 -1.202 1.699", "H -2.508 -1.255 0.543", "H 2.300 0.257 -2.850", "H 1.817 3.031 -0.036", "H 0.028 0.798 -2.506", "H 1.855 1.028 -1.552"], "saddle 1": ["O 1.624 0.867 -0.584", "Zn 0.105 1.895 0.355", "O -0.445 2.825 -1.481", "O -1.521 0.639 0.278", "Se 0.386 3.578 2.028", "O -0.024 -1.012 3.886", "P 0.516 -1.079 2.375", "O 1.187 0.199 1.980", "O 1.667 -2.199 2.385", "O -0.662 -1.543 1.559", "O -0.185 -2.896 -0.754", "O -1.651 0.611 -2.466", "O 0.594 -0.883 -2.349", "H 1.883 0.319 0.185", "H -0.963 2.168 -2.011", "H -1.026 3.594 -1.363", "H -0.878 0.010 -2.613", "H -1.306 -0.239 0.698", "H -0.151 4.672 1.198", "H 1.292 0.227 -1.272", "H -1.758 0.470 -0.663", "H 1.355 -3.092 2.609", "H 0.499 -3.557 -0.571", "H 0.619 -0.656 4.523", "H 0.356 -1.687 -1.808", "H -2.305 0.408 -3.150", "H -0.342 -2.441 0.112", "H 1.135 -1.199 -3.089"], "intermediate 1": ["O -0.050 2.432 2.265", "Zn 0.867 1.070 1.052", "O -2.599 2.702 1.700", "O 0.615 -0.577 2.275", "Se 3.181 1.354 0.477", "O -1.845 -1.178 0.014", "P -1.721 0.218 -0.744", "O -2.918 1.039 -0.378", "O -1.795 -0.096 -2.298", "O -0.351 0.818 -0.468", "O 0.456 -2.467 0.384", "O 2.284 -1.425 -1.315", "O 0.425 -1.051 -3.323", "H -1.032 2.560 2.067", "H -3.166 2.389 2.420", "H 0.353 3.315 2.243", "H -0.214 -0.553 2.780", "H 0.562 -1.387 1.700", "H 2.887 2.239 -0.664", "H -1.000 -1.707 0.077", "H -2.763 2.077 0.941", "H -0.946 -0.484 -2.686", "H 0.505 -3.430 0.483", "H 3.077 -1.927 -1.561", "H 2.616 -0.621 -0.852", "H 1.166 -2.202 -0.256", "H 0.293 -1.932 -3.707", "H 1.112 -1.175 -2.625"], "saddle 2": ["O 0.031 -1.230 1.312", "Zn 1.107 -0.051 -0.062", "O 2.841 -0.407 1.078", "O -2.404 -1.770 0.298", "Se 1.483 2.113 2.585", "O -2.009 3.066 -0.617", "P -1.694 1.599 -0.045", "O -0.372 1.146 -0.632", "O -2.908 0.777 -0.332", "O -1.542 1.761 1.528", "O 1.226 -1.584 -1.431", "O 2.414 1.240 -1.181", "O -1.039 -2.912 -1.758", "H -0.894 -1.453 1.016", "H 2.719 0.310 1.755", "H 2.789 -1.241 1.575", "H -2.714 -0.850 0.070", "H -3.106 -2.184 0.822", "H 1.909 3.045 1.526", "H -1.273 3.695 -0.525", "H -1.632 -2.543 -1.058", "H -0.067 -0.765 2.158", "H 0.369 -2.080 -1.599", "H 1.552 -1.303 -2.300", "H 3.265 0.850 -1.436", "H 2.026 1.584 -2.001", "H -1.481 -2.714 -2.598", "H -0.597 1.899 1.851"], "the products' complex": ["O -0.042 -1.290 1.012", "Zn 1.083 -0.245 -0.454", "O 2.360 -1.955 -0.775", "O -2.538 -1.836 0.085", "Se 0.081 1.158 3.435", "O -2.022 2.982 -0.973", "P -1.557 1.556 -0.412", "O -0.047 1.481 -0.384", "O -2.256 0.534 -1.266", "O -2.126 1.512 1.072", "O 2.405 0.780 -1.814", "O -0.133 -0.985 -2.064", "O 2.364 0.332 1.153", "H -0.963 -1.527 0.722", "H 2.719 -2.315 0.052", "H 1.911 -2.703 -1.202", "H -3.223 -1.790 0.768", "H -2.600 -0.981 -0.405", "H -0.298 -0.039 4.209", "H -1.653 3.743 -0.491", "H 1.807 0.578 1.936", "H -0.154 -0.679 1.774", "H 2.820 0.201 -2.475", "H 1.950 1.468 -2.325", "H -1.000 -0.521 -1.942", "H -0.333 -1.932 -1.985", "H 2.892 1.121 0.952", "H -1.448 1.351 1.796"]}, "run_times": ["search by a learned potential (OrbMol-v2) plus a model of solvation (28 atoms): 760 s on 32 vCPUs (AMD EPYC).", "convergence of saddles, with the descents to their ends, by B3LYP-D4 in C-PCM water, in PySCF, 4 runs (28 atoms): 445 to 910 s each on 16 vCPUs (AMD EPYC, Intel Xeon).", "relaxation of the lowest candidates by B3LYP-D4 in C-PCM water, in PySCF, 4 runs (28 atoms): 619 to 685 s each on 16 vCPUs (AMD EPYC, Intel Xeon).", "search by a learned potential (OrbMol-v2) plus a model of solvation, 8 runs (11 to 28 atoms): 66 to 1,306 s each on 16 vCPUs (AMD EPYC, Intel Xeon).", "vibrations by B3LYP-D4 in C-PCM water, in PySCF, 7 runs (28 atoms): 802 to 1,040 s each on 32 vCPUs (AMD EPYC).", "def2-TZVPD single points in PySCF, in four functionals in SMD water, and in ωB97M-V also in C-PCM and a vacuum, 8 runs (28 atoms): 673 to 979 s each on 8 vCPUs (AMD EPYC, Intel Xeon).", "relaxation of the lowest candidates by B3LYP-D4 in C-PCM water, in PySCF, 5 runs (3 to 17 atoms): 12 to 276 s each on 4 vCPUs (AMD EPYC, Intel Xeon).", "vibrations by B3LYP-D4 in C-PCM water, in PySCF, 3 runs (3 to 11 atoms): 7 to 327 s each on 4 vCPUs (AMD EPYC).", "vibrations by B3LYP-D4 in C-PCM water, in PySCF, 3 runs (16 to 17 atoms): 212 to 218 s each on 16 vCPUs (AMD EPYC).", "def2-TZVPD single points in PySCF, in four functionals in SMD water, and in ωB97M-V also in C-PCM and a vacuum, 6 runs (3 to 17 atoms): 17 to 398 s each on 4 vCPUs (AMD EPYC, Intel Xeon).", "search by a learned potential (OrbMol-v2) plus a model of solvation, 2 runs (3 to 8 atoms): 13 to 161 s each on 4 vCPUs (AMD EPYC).", "relaxation of the lowest candidates by B3LYP-D4 in C-PCM water, in PySCF, 5 runs (16 atoms): 119 to 632 s each on 8 vCPUs (AMD EPYC, Intel Xeon)."]}